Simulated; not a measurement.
{"formula": "CrCoNi3", "space_group": "P2_1/m", "property": "orbital make-up of the electronic states", "method": {"name": "r²SCAN, with Löwdin's projections of the states", "program": "our DFT code", "known_error": "In our tests on 61 crystals, our DFT code and VASP agreed within 0.05 eV on a centre and 1 point on a share nine times in ten, but another choice of orbitals often changes a share by 10 to 60% of itself, and typically moves a centre by 0.1 eV, or by 0.3 for an early metal's d and 0.7 for a metal's p."}, "notes": ["Our DFT code projects the states on free atoms' orbitals, made orthogonal by Löwdin's method, and our own script averages over energy, so counts and shares are approximate.", "A shell's centre is the mean energy of the middle 80% of its filled states, over all its element's atoms, and its marks are the means around their 10% and 90% points. Its count includes its share of the bonds, so a formally empty shell has one too.", "Energies are from the Fermi level, and states are counted down to −12 eV, or −17 for Cr 3d. A shell may have gaps between its marks, so its centre is a mean and needn't be a level. Weight in a distant band can pull a mark far out, and the centre too.", "Densities of states are of both spins, and are converged to about 5%, except beside narrow peaks and in dips. Those at the Fermi level are averaged over about 0.1 eV, so beside a steep edge they take in its tail.", "The rest of the states lies in shells that aren't named, such as most elements' outer s, or in no orbital, as between the atoms. Most metals' empty p shells aren't projected on, so their neighbours' counts and shares take in part of that weight.", "The remaining notes are on the crystal's structure and ground state.", "r²SCAN puts the magnetic metals Cr, Fe and Co too low in energy beside many of their compounds, so one that has been made can seem unstable, most of all where that element is among its competing phases.", "A non-collinear magnetic order, of which none was calculated, may be lower.", "r²SCAN can give a metal moments that are too large, or that the real one lacks, and can choose the wrong order."], "caution": "The crystal's structure or ground state is in some doubt; see the notes after the results.", "values": {"filled_shells": {"Cr 3d": {"electrons_per_atom": 5.1, "centre_eV": -2.36, "lower_mark_eV": -4.6, "upper_mark_eV": -0.5}, "Co 3d": {"electrons_per_atom": 7.7, "centre_eV": -2.9, "lower_mark_eV": -4.8, "upper_mark_eV": -0.8}, "Ni 3d": {"electrons_per_atom": 8.8, "centre_eV": -2.33, "lower_mark_eV": -4.2, "upper_mark_eV": -0.8}}, "states_at_the_fermi_level_per_eV_per_atom": 0.95, "mean_states_per_eV_per_atom_in_ranges_from_the_fermi_level": {"−1.5 to 0 eV": 1.55, "−0.3 to 0 eV": 0.8, "0 to 0.3 eV": 1.08, "0 to 1.5 eV": 0.85}, "shares_at_the_fermi_level_percent": {"Ni 3d": 54, "Co 3d": 20, "Cr 3d": 17, "the rest": 9}, "states_at_the_fermi_level_per_eV_per_atom_of_its_element": {"Cr 3d": 0.79, "Co 3d": 0.96, "Ni 3d": 0.86}}, "structure": {"cell": {"a": 4.321, "b": 4.039, "c": 6.671, "beta": 108.98}, "sites": [["Cr", "2e", 0.1351, 0.25, 0.1049], ["Co", "2e", 0.7348, 0.25, 0.3043], ["Ni", "2e", 0.3357, 0.25, 0.5054], ["Ni", "2e", 0.5169, 0.25, 0.8982], ["Ni", "2e", 0.9296, 0.25, 0.6912]], "relaxed_in": "r²SCAN", "starting_structure": "a calculated one from the Alexandria database"}, "ground_state": {"method": "r²SCAN", "program": "our DFT code", "energy_above_hull_meV_per_atom": 86, "magnetic_order": "ferrimagnetic", "kind_of_order_is_decided_in_this_method": false}, "notes_on_the_results": {"notes": ["Within 1.5 eV of the Fermi level the density of states, per eV and atom and averaged over about 0.1 eV, is highest (2.42) at −1.30 eV. Within 1.5 eV of the Fermi level it is lowest (0.50) at +1.20 eV.", "The remaining notes are on the crystal's structure and ground state.", "The magnetic order is undecided, since the lowest states are too close to rank with confidence.", "In its magnetic order, a distortion shifts atoms by up to 0.02 Å, which is averaged out in the structure that is given."]}, "run_times": {"this_property": ["Our DFT code, r²SCAN single point with density of states (10 atoms, 486 k-points, 2,816-point k-mesh for the density of states, spin-polarised): 2.6 min on 16 vCPUs (AMD EPYC)."]}}